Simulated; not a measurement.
{"formula": "Y2AgZn3", "space_group": "Fmmm", "property": "orbital make-up of the electronic states", "method": {"name": "r²SCAN, with Löwdin's projections of the states", "program": "our DFT code", "known_error": "In our tests on 61 crystals, our DFT code and VASP agreed within 0.05 eV on a centre and 1 point on a share nine times in ten, but another choice of orbitals often changes a share by 10 to 60% of itself, and typically moves a centre by 0.1 eV, or by 0.3 for an early metal's d and 0.7 for a metal's p."}, "notes": ["Our DFT code projects the states on free atoms' orbitals, made orthogonal by Löwdin's method, and our own script averages over energy, so counts and shares are approximate.", "A shell's centre is the mean energy of the middle 80% of its filled states, over all its element's atoms, and its marks are the means around their 10% and 90% points. Its count includes its share of the bonds, so a formally empty shell has one too.", "In our tests against measurement (in arXiv:1505.05245 and arXiv:2007.11150), r²SCAN put the d states of Zn and Cd 1.6 to 3.2 eV too high.", "Energies are from the Fermi level, and states are counted down to −12 eV, or −17 for Y 4d and Zn 3d. A shell may have gaps between its marks, so its centre is a mean and needn't be a level. Weight in a distant band can pull a mark far out, and the centre too.", "Densities of states are of both spins, and are converged to about 5%, except beside narrow peaks and in dips. Those at the Fermi level are averaged over about 0.1 eV, so beside a steep edge they take in its tail.", "The rest of the states lies in shells that aren't named, such as most elements' outer s, or in no orbital, as between the atoms. Most metals' empty p shells aren't projected on, so their neighbours' counts and shares take in part of that weight.", "The d shell of Y is wide enough to take in part of the neighbours' states, so its weight in the filled states and at the Fermi level can be too high."], "values": {"filled_shells": {"Y 4d": {"electrons_per_atom": 2.5, "centre_eV": -1.91, "lower_mark_eV": -5.6, "upper_mark_eV": -0.2}, "Ag 4d": {"electrons_per_atom": 9.7, "centre_eV": -5.2, "lower_mark_eV": -6.0, "upper_mark_eV": -4.6}, "Zn 3d": {"electrons_per_atom": 9.9, "centre_eV": -7.25, "lower_mark_eV": -7.6, "upper_mark_eV": -6.9}}, "states_at_the_fermi_level_per_eV_per_atom": 0.64, "mean_states_per_eV_per_atom_in_ranges_from_the_fermi_level": {"−1.5 to 0 eV": 0.56, "−0.3 to 0 eV": 0.75, "0 to 0.3 eV": 0.57, "0 to 1.5 eV": 0.55}, "shares_at_the_fermi_level_percent": {"Y 4d": 59, "Ag 4d": 1, "Zn 3d": 1, "the rest": 39}, "states_at_the_fermi_level_per_eV_per_atom_of_its_element": {"Y 4d": 1.12, "Ag 4d": 0.047, "Zn 3d": 0.01}}, "structure": {"cell": {"a": 7.04, "b": 8.954, "c": 15.604}, "sites": [["Y", "8f", 0.25, 0.25, 0.25], ["Y", "8g", 0.2472, 0, 0], ["Ag", "8i", 0, 0, 0.1672], ["Zn", "8i", 0, 0, 0.3368], ["Zn", "16m", 0, 0.2452, 0.4185]], "relaxed_in": "r²SCAN", "starting_structure": "a calculated one from the Alexandria database"}, "ground_state": {"method": "r²SCAN", "program": "our DFT code", "energy_above_hull_meV_per_atom": 27, "magnetic_order": "none"}, "notes_on_the_results": {"notes": ["Within 1.5 eV of the Fermi level the density of states, per eV and atom and averaged over about 0.1 eV, is highest (0.79) at +0.55 eV. It stays above half of that from −1.18 to +1.28 eV. Within 1.5 eV of the Fermi level it is lowest (0.30) at the lower end of that range."]}, "run_times": {"this_property": ["Our DFT code, r²SCAN single point with density of states (12 atoms, 7×7×7 k-mesh, 13×13×13 k-mesh for the density of states): 53 s on 16 vCPUs (AMD EPYC)."]}}